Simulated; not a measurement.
{"formula": "Zr2Fe2In", "space_group": "Cmmm", "property": "Bader charges", "method": {"name": "r²SCAN, with Bader's analysis of the density", "program": "our DFT code", "known_error": "In our tests on over 100 crystals, our DFT code's and VASP's mean charges of an element differed by 0.01 e in the median, and by about 0.3 e at most, in perchlorates, where our DFT code's match a calculation with all the electrons."}, "notes": ["A Bader charge is not an oxidation state: in a salt it's usually smaller, and in an alloy it also counts how the atoms share the space.", "Our own script averages the atoms' charges, and gives any maximum of the density on a bond between two like atoms of a non-metal or metalloid to those atoms.", "Electrons between the atoms, as in an electride, count as an atom's unless the density has a maximum there.", "The remaining notes are on the crystal's structure and ground state.", "r²SCAN puts the magnetic metals Cr, Fe and Co too low in energy beside many of their compounds, so one that has been made can seem unstable, most of all where that element is among its competing phases.", "r²SCAN can give a metal moments that are too large, or that the real one lacks, and can choose the wrong order."], "caution": "The crystal's structure or ground state is in some doubt; see the notes after the results.", "values": {"mean_charges_e": {"Zr": 1.32, "Fe": -0.94, "In": -0.76}, "mean_basin_volumes_Å3": {"Zr": 15.8, "Fe": 16.8, "In": 26.1}}, "structure": {"cell": {"a": 3.695, "b": 14.007, "c": 3.526}, "sites": [["Zr", "4i", 0, 0.1361, 0], ["Fe", "4j", 0, 0.301, 0.5], ["In", "2c", 0.5, 0, 0.5]], "relaxed_in": "r²SCAN", "starting_structure": "a calculated one from the Alexandria database"}, "ground_state": {"method": "r²SCAN", "program": "our DFT code", "energy_above_hull_meV_per_atom": 128, "magnetic_order": "antiferromagnetic", "kind_of_order_is_decided_in_this_method": false}, "notes_on_the_results": {"notes": ["The remaining notes are on the crystal's structure and ground state.", "Another structure of this formula, one built by analogy with a form of Zr₂Ni₂In, in space group P4/mbm, lies 8 meV per atom below the crystal.", "The magnetic order is undecided, since the lowest states are too close to rank with confidence."]}, "run_times": {"this_property": ["Our DFT code, r²SCAN single point with Bader charges (10 atoms, 504 k-points, spin-polarised): 55 s on 16 vCPUs (Intel Xeon)."]}}